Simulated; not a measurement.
{"formula": "Tl2YUSe4", "space_group": "P2/m", "property": "refractive index and optical absorption", "method": {"name": "r²SCAN+rVV10 by independent particles, moved to HSE06's gap, without excitons, local fields, phonons or spin–orbit coupling", "program": "dft", "known_error": "In our test on PbTe, whose gap spin–orbit coupling nearly closes, this method falsely made it a solar cell of 28% efficiency."}, "notes": ["Spin–orbit coupling, which is left out, splits a partly filled f shell, and may change the gap and this spectrum markedly.", "The onsets share the error of HSE06's gap. We have no test on such magnets, and in our tests on four magnetic dioxides of actinides HSE06 missed the measured gap by 0.3 eV on average.", "The remaining notes are on the crystal's structure and ground state.", "A partly filled 5f shell has several states in r²SCAN, and a calculation can end in one that is up to 0.1 eV per atom above the lowest, with another gap and another ranking of the magnetic orders.", "The ground state's moments on uranium are the spins alone, without the orbital moments that spin–orbit coupling brings. The real moments on uranium, and their order, may be quite different, or they may vanish.", "r²SCAN puts the filled 5f levels of uranium too high and the empty ones too low, so the real gap may be much wider than r²SCAN's.", "With spin–orbit coupling a gap in r²SCAN+rVV10 is usually too narrow, so it needn't be nearer the real one than the gap without.", "r²SCAN+rVV10 can choose the wrong magnetic order, or give one to a crystal that really has none."], "caution": "Some of these results are doubtful; see the notes after them.", "structure": {"cell": {"a": 7.259, "b": 4.182, "c": 8.09, "beta": 107.32}, "sites": [["Tl", "1a", 0, 0, 0], ["Tl", "1e", 0.5, 0.5, 0], ["Y", "1f", 0, 0.5, 0.5], ["U", "1g", 0.5, 0, 0.5], ["Se", "2m", 0.2306, 0, 0.7074], ["Se", "2n", 0.2573, 0.5, 0.2893]], "relaxed_in": "r²SCAN+rVV10", "starting_structure": "a calculated one from the Alexandria database"}, "values": {"refractive_index_at_long_wavelengths": 3.03, "electronic_permittivity": 9.17, "refractive_index_at_589_nm": 2.53, "refractive_index_at_589_nm_by_polarisation": {"along b": 2.24, "along a": 2.29, "perpendicular to the ab plane": 3.0}, "birefringence_at_long_wavelengths": 0.485, "birefringence_at_589_nm": 0.756, "abbe_number": null, "onset_of_direct_absorption_at_1_per_μm_eV": 1.02, "onset_above_band_gap_eV": 0.01, "onset_of_direct_absorption_at_10_per_μm_eV": 1.26, "direct_absorption_at_589_nm_per_μm": 9.6, "efficiency_of_an_ideal_solar_cell_0.5_μm_thick_by_direct_absorption_percent": 31.2}, "ground_state": {"method": "r²SCAN+rVV10", "program": "dft", "energy_above_hull_meV_per_atom": 12, "magnetic_order": "antiferromagnetic"}, "notes_on_the_results": {"notes": ["Spin–orbit coupling takes much of r²SCAN+rVV10's gap, so this spectrum, which lacks it, may be far from the real one.", "Every transition is moved up by 0.65 eV, which makes the least direct gap 1.02 eV, as in HSE06. That is also its band gap, to within 0.02 eV.", "The transition across r²SCAN+rVV10's least direct gap is weak: its Kane energy 2|p|²/m is 0.53 eV, as a mean over polarisations. The first transition at that point whose mean Kane energy is 1 eV or more lies 2.25 eV higher.", "Some polarisation reaches 1 per μm at 1.02 eV, and at 1.62 eV all of them do, a spread of 0.60 eV. The first polarisation lies along b and the last perpendicular to the ab plane, 90° apart.", "Up to 8 eV, the mean ε₂, smoothed by 0.1 eV, has peaks of 6.0 at 1.4 eV and 14 at 4.9 eV.", "Light of 589 nm lies above the direct gap, so the index there is the real part of a complex one, which we haven't tested and which can change fast with the wavelength. The mean index rises by 0.0059 from 656 to 486 nm, for an Abbe number of 259.3, which doesn't count, since the crystal absorbs at or near those wavelengths.", "Sunlight (AM1.5G) offers 47.6 mA/cm² above the band gap of 1.01 eV, of which a film 500 nm thick on a mirror, with no reflection at its front, absorbs 46.9. With only the radiative loss of a perfect absorber with that gap, a film's efficiency would be 31.2%. That is as uncertain as the absorption near the edge.", "The shift exceeds the gap that it corrects, so the strength of the absorption near the edge is uncertain. Where that absorption is strong, the index is uncertain too, even at long wavelengths. In a magnet one shift for all transitions is crude, and those within an ion's own shell, which colour many such crystals, are missing. With Tl and uranium, spin–orbit coupling could lower the edge by anything from almost nothing to about 1.2 eV, and no value from this spectrum is corrected for that. If p, d or f levels of Tl and uranium form a band edge, spin–orbit coupling mixes them, which can brighten a weak or forbidden transition, though not one that parity forbids, and can shrink the spread between polarisations. r²SCAN+rVV10 misplaces the f levels of uranium, so the transitions from or to them are unreliable."]}, "run_times": {"this_property": ["HSE06 single point with band energies, 2 runs (16 atoms, 18 k-points, bands at 8 k-points, spin-polarised): 16 to 30 min each on 16 vCPUs (Intel Xeon).", "PBEsol+U single point, 2 runs (16 atoms, 6 k-points, spin-polarised): 14 s to 6.3 min each on 4 vCPUs (Intel Xeon).", "PBEsol+U search for the lowest filling of the orbitals (16 atoms, 6 k-points, spin-polarised, light settings): 1.9 min on 4 vCPUs (Intel Xeon).", "r²SCAN+rVV10 single point with independent-particle optics, 2 runs (16 atoms, 84 k-points, spin-polarised): 7.0 min (1 k-point for the optics, 55 empty bands) and 58 min (117 empty bands, k·p interpolation between the k-points) on 16 vCPUs (Intel Xeon).", "Together these used 30 vCPU-hours."]}}